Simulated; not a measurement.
{"formula": "K2(ClF4)(HF2)", "space_group": "P-1", "property": "electric field gradients and quadrupole couplings", "method": {"name": "r²SCAN", "program": "dft", "known_error": "In our tests on 74 crystals, 83 quadrupole couplings of various elements lay typically 10% from the measured ones, and within 25% four times in five, though small ones can be far off."}, "notes": ["The gradients are for atoms at rest. Vzz is the tensor's principal value of largest size. A coupling is the size of eQVzz/h, for the isotope's tabulated quadrupole moment Q (Stone, IAEA, INDC(NDS)-0833, 2021). A site's number counts its element's sites in the structure's order.", "Our tests had no ²H.", "The remaining notes are on the crystal's structure and ground state.", "The gap of a halide in r²SCAN is typically 25 to 35% too narrow, by our tests."], "caution": "The crystal's structure or ground state is in some doubt; see the notes after the results.", "structure": {"cell": {"a": 5.405, "b": 5.147, "c": 7.109, "alpha": 93.12, "beta": 110.97, "gamma": 121.22}, "sites": [["K", "2i", 0.4323, 0.711, 0.1894], ["H", "1a", 0, 0, 0], ["Cl", "1g", 0, 0.5, 0.5], ["F", "2i", 0.1155, 0.9047, 0.9398], ["F", "2i", 0.0668, 0.3574, 0.7291], ["F", "2i", 0.4295, 0.7197, 0.5764]], "relaxed_in": "r²SCAN", "starting_structure": "a calculated one from the Alexandria database"}, "values": {"sites": {"K": {"Vzz_1e21_V_per_m2": 1.9, "asymmetry": 0.09, "isotope": "39K", "quadrupole_coupling_size_MHz": 2.76, "highest_NQR_line_MHz": 1.38}, "H": {"Vzz_1e21_V_per_m2": 0.75, "asymmetry": 0.18, "isotope": "2H", "quadrupole_coupling_size_MHz": 0.052, "highest_NQR_line_MHz": 0.041}, "Cl": {"Vzz_1e21_V_per_m2": -73.8, "asymmetry": 0.01, "Vzz_axis": "at 90° to its shortest bond (to F)", "isotope": "35Cl", "quadrupole_coupling_size_MHz": 146, "highest_NQR_line_MHz": 72.9}, "F1": {"Vzz_1e21_V_per_m2": 10.3, "asymmetry": 0.18}, "F2": {"Vzz_1e21_V_per_m2": 23.5, "asymmetry": 0.14}, "F3": {"Vzz_1e21_V_per_m2": 23.5, "asymmetry": 0.12}}}, "ground_state": {"method": "r²SCAN", "program": "dft", "energy_above_hull_meV_per_atom": 25, "magnetic_order": "none"}, "notes_on_the_results": {"notes": ["By Löwdin's projections, Cl's p orbital along the axis of Vzz holds 1.99 electrons, and the two across it 0.91 each on average. These counts move charge from anions to cations, so they compare only between sites with like neighbours, and to about 0.03 electron. In our tests such counts followed large changes of a gradient, but not always those of about 10%.", "The remaining notes are on the crystal's structure and ground state.", "The crystal's relaxation moved far from the starting structure."]}, "run_times": {"this_property": ["r²SCAN single point with electric field gradients (10 atoms, 245 k-points): 10 s on 16 vCPUs (Intel Xeon).", "r²SCAN single point (10 atoms, 245 k-points): 15 s on 16 vCPUs (Intel Xeon).", "Together these used 6.7 vCPU-minutes."]}}